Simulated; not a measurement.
{"formula": "VBr3", "space_group": "P-1", "property": "phonon spectrum", "method": {"name": "harmonic phonons by finite displacements in r²SCAN+U+rVV10", "program": "The DFT code for the forces and phonopy 4.13 for the interpolation, with our own scripts for the force constants and sums", "known_error": "In our tests of r²SCAN on magnetic insulators, mostly with a U, the highest optical frequency at Γ, without any longitudinal shift, was typically 1% from the measured one and at worst 35% (17 crystals), and the entropy, which lacks the spins' part, up to 22% too low (4)."}, "notes": ["The force constants are from frozen waves at 8 distinct wavevectors, on a superlattice that is at least 12 Å across.", "The LO–TO splitting is from Born charges and ε∞ found by perturbation theory with PBEsol+U, on the crystal as relaxed in PBEsol+U, with a U of 2.4 eV on V, so the longitudinal modes and the highest frequency are less sure than the rest.", "The optical frequencies at Γ are without the shift of the longitudinal modes.", "The sums over the modes are given whether or not the crystal survives to each temperature, and leave out anharmonicity, thermal expansion and the spins' part.", "An instability between the calculated wavevectors could be missed, as could a weak one to a uniform strain.", "The Debye temperature is that of a Debye spectrum with the same mean frequency, and can lie far from the usual one, which rests on the sound waves.", "The dispersion's lines are in the reciprocal axes of the conventional cell, and run from Γ up to the wave that doubles the primitive cell. A point with * is interpolated, which is least sure for the lowest branches, and can make a real mode imaginary. At ζ = 0 the longitudinal modes have their shift for that direction.", "Wavevectors q are in the reciprocal axes of the conventional cell.", "The remaining notes are on the crystal's structure and ground state.", "In our tests on five chlorides and bromides, the gap in r²SCAN with a U was up to 1.5 eV too narrow.", "r²SCAN+U+rVV10 can choose the wrong magnetic order, or give one to a crystal that really has none.", "With a U, an order of the d orbitals can distort a crystal far more than it really does."], "caution": "Some of these results are doubtful; see the notes after them.", "values": {"has_imaginary_modes": false, "highest_frequency_cm-1": 316, "optical_frequencies_at_gamma_cm-1": [62, 64, 78, 91, 102, 109, 112, 131, 137, 138, 144, 146, 153, 179, 182, 220, 222, 239, 263, 265, 300], "highest_longitudinal_frequency_at_gamma_cm-1": 315, "frequencies_at_zone_boundary_cm-1": {"q = (0, 0, 1/2)": [21, 22, 45, 62, 66, 75, 90, 98, 106, 111, 130, 135, 138, 146, 147, 154, 175, 182, 220, 222, 237, 264, 266, 316], "q = (0, 1/2, 0)": [37, 48, 52, 69, 70, 79, 84, 89, 101, 103, 120, 132, 141, 144, 151, 155, 176, 182, 220, 241, 255, 274, 282, 282], "q = (1/2, 1/2, 0)": [37, 47, 51, 65, 79, 82, 86, 88, 97, 105, 113, 136, 140, 147, 148, 158, 179, 180, 217, 234, 255, 268, 286, 293], "q = (1/2, 0, 0)": [37, 51, 52, 70, 70, 84, 84, 90, 99, 102, 116, 129, 142, 143, 152, 155, 176, 182, 220, 243, 251, 274, 279, 284], "q = (1/2, 0, 1/2)": [37, 50, 52, 68, 70, 79, 84, 89, 100, 104, 118, 132, 141, 144, 152, 155, 175, 182, 220, 240, 261, 266, 283, 292], "q = (0, 1/2, 1/2)": [38, 52, 54, 68, 69, 85, 85, 90, 99, 102, 114, 130, 141, 145, 153, 154, 175, 182, 219, 240, 258, 266, 285, 290], "q = (1/2, 1/2, 1/2)": [39, 50, 51, 66, 82, 84, 86, 93, 95, 102, 109, 133, 139, 148, 149, 159, 177, 180, 217, 235, 248, 272, 289, 292]}, "dispersion_cm-1": {"(ζ, 0, 0)": {"ζ = 0": [0, 0, 0, 62, 64, 78, 91, 103, 110, 112, 131, 137, 138, 144, 146, 153, 179, 182, 222, 231, 263, 265, 266, 300], "ζ = 1/8*": [13, 16, 28, 63, 65, 78, 89, 100, 107, 116, 129, 134, 138, 144, 147, 154, 179, 182, 221, 233, 260, 266, 270, 298], "ζ = 1/4*": [26, 30, 53, 64, 65, 78, 83, 92, 107, 115, 122, 130, 140, 145, 149, 156, 177, 182, 220, 237, 256, 271, 273, 293], "ζ = 3/8*": [35, 40, 61, 66, 74, 76, 83, 88, 103, 109, 116, 129, 141, 144, 151, 156, 176, 182, 220, 241, 252, 273, 278, 287], "ζ = 1/2": [37, 51, 52, 70, 70, 84, 84, 90, 99, 102, 116, 129, 142, 143, 152, 155, 176, 182, 220, 243, 251, 274, 279, 284]}, "(0, ζ, 0)": {"ζ = 0": [0, 0, 0, 62, 64, 78, 91, 103, 110, 112, 131, 137, 138, 144, 146, 153, 179, 182, 222, 232, 263, 265, 272, 300], "ζ = 1/8*": [9, 16, 27, 63, 65, 78, 89, 100, 106, 117, 129, 134, 138, 144, 147, 154, 179, 182, 221, 234, 263, 265, 274, 298], "ζ = 1/4*": [21, 30, 51, 64, 66, 78, 83, 89, 107, 117, 123, 131, 140, 145, 149, 155, 178, 183, 220, 237, 259, 270, 277, 292], "ζ = 3/8*": [33, 38, 61, 66, 73, 75, 81, 84, 105, 110, 119, 131, 141, 144, 150, 155, 177, 183, 220, 240, 256, 274, 279, 286], "ζ = 1/2": [37, 48, 52, 69, 70, 79, 84, 89, 101, 103, 120, 132, 141, 144, 151, 155, 176, 182, 220, 241, 255, 274, 282, 282]}, "(0, 0, ζ)": {"ζ = 0": [0, 0, 0, 62, 64, 78, 91, 102, 109, 112, 131, 137, 138, 144, 146, 153, 179, 182, 220, 222, 239, 263, 265, 311], "ζ = 1/8*": [8, 8, 16, 62, 64, 78, 91, 102, 109, 112, 131, 137, 137, 144, 146, 153, 179, 182, 220, 222, 238, 263, 265, 312], "ζ = 1/4*": [15, 15, 31, 62, 65, 76, 91, 100, 107, 112, 131, 136, 137, 145, 147, 154, 177, 182, 220, 222, 238, 263, 265, 314], "ζ = 3/8*": [20, 20, 41, 62, 65, 75, 90, 99, 106, 111, 130, 135, 138, 145, 147, 154, 176, 182, 220, 222, 237, 264, 265, 315], "ζ = 1/2": [21, 22, 45, 62, 66, 75, 90, 98, 106, 111, 130, 135, 138, 146, 147, 154, 175, 182, 220, 222, 237, 264, 266, 316]}}, "density_of_states": {"bin_width_cm-1": 20, "percent_of_modes": [1, 4, 6, 14, 10, 9, 9, 13, 4, 4, 2, 5, 5, 6, 6, 1]}, "mean_frequency_cm-1": 145, "mean_frequency_by_element_cm-1": {"V": 220, "Br": 120}, "debye_temperature_of_the_mean_frequency_K": 278, "widest_gap_cm-1": 31, "branch_groups": [{"branches": 16, "range_cm-1": [0, 160], "kinetic_energy_percent": {"Br": 92}}, {"branches": 2, "range_cm-1": [174, 184], "kinetic_energy_percent": {"Br": 99}}, {"branches": 6, "range_cm-1": [215, 316], "kinetic_energy_percent": {"V": 77, "Br": 23}}], "zero_point_energy_meV_per_atom": 27.0, "vibrational_free_energy_meV_per_atom": {"50 K": 26, "100 K": 20, "200 K": -3, "298 K": -38, "600 K": -188, "1000 K": -447}, "vibrational_entropy_J_per_K_mol_atoms": {"50 K": 6.0, "100 K": 15.4, "200 K": 29.4, "298 K": 38.6, "600 K": 55.6, "1000 K": 68.2}, "isochoric_heat_capacity_J_per_K_mol_atoms": {"50 K": 9.7, "100 K": 17.4, "200 K": 22.4, "298 K": 23.7, "600 K": 24.6, "1000 K": 24.8}, "isochoric_specific_heat_at_298_K_J_per_g_K": 0.326, "mean_on_site_force_constant_N_per_m": {"V": 163, "Br": 84}, "rms_displacement_along_one_axis_at_298_K_Å": {"V": 0.116, "Br": 0.133}, "rms_displacement_along_one_axis_at_0_K_Å": {"V": 0.046, "Br": 0.049}, "rms_displacement_by_axis_at_298_K_Å": {"V": {"a": 0.107, "b": 0.107, "c": 0.127}, "Br": {"a": 0.127, "b": 0.127, "c": 0.136}}}, "measured": ["Measured on VBr3 (R-3): heat capacity 101.7 J/(mol K) (298.15 K).", "Measured on VBr3 (R-3): heat capacity 25.413 J/(K·mol of atoms) (298 K).", "Measured on VBr3 (R-3): heat capacity 101.65 J/(mol K) (298 K).", "Measured on VBr3 (R-3): standard entropy 142.3 J/(mol K) (298.15 K).", "Measured on VBr3 (hexagonal, R-3): standard entropy 142 J/(mol K), or 35.5 J/(K·mol of atoms)."], "structure": {"cell": {"a": 6.395, "b": 6.395, "c": 7.148, "alpha": 90.1, "beta": 116.46, "gamma": 118.97}, "sites": [["V", "2i", 0.1714, 0.3291, 0.0008], ["Br", "2i", 0.0097, 0.4313, 0.2367], ["Br", "2i", 0.3057, 0.08, 0.2385], ["Br", "2i", 0.3384, 0.2735, 0.7612]], "relaxed_in": "r²SCAN+U+rVV10 (U = 1 eV on V)", "starting_structure": "a calculated one from the Materials Cloud three-dimensional crystals database, as copied in the data set Massive Atomic Diversity"}, "ground_state": {"method": "r²SCAN+U+rVV10", "program": "dft", "energy_above_hull_meV_per_atom": 0, "magnetic_order": "ferromagnetic", "kind_of_order_is_decided_in_this_method": false}, "notes_on_the_results": {"notes": ["The zone's boundary is listed only where a wave doubles the cell. The softest mode there has 82% of its kinetic energy on Br and 18% on V.", "The displacements are rough, since they rest on long waves that slide layers, chains or molecules past one another.", "The forces are those of its calculated ferromagnetic order at 0 K.", "Its d or f orbitals are ordered, and how its modes split depends on which of their states the search found.", "The remaining notes are on the crystal's structure and ground state.", "The crystal's relaxation began in space group R-3 with 8 atoms in the primitive cell, and didn't keep that symmetry.", "Only estimates put some other structures of this formula higher, so one may still be lower. They rest partly on a stored DFT result in the DFT code's r²SCAN+U, shifted by a fit to the scale of the DFT code's r²SCAN+U+rVV10, and partly on structures that a learned potential relaxed, and DFT didn't.", "The magnetic order is undecided, since the lowest states are too close to rank with confidence.", "The gap depends on the order: in r²SCAN+U+rVV10 and on the same k-points, another state, with opposed spins and no net moment, has a gap that is 0.31 eV wider."]}, "run_times": {"this_property": ["r²SCAN+U+rVV10 single point, 109 runs (spin-polarised): from 33 s (8 atoms, 384 k-points) to 2.9 min (16 atoms, 192 k-points) on 16 vCPUs (AMD EPYC), summing to 3.0 h.", "PBEsol+U single point, 4 runs (8 atoms, spin-polarised): from 8 s (3×3×3 k-mesh, light settings) to 19 s (48 k-points) on 4 vCPUs (AMD EPYC), summing to 52 s.", "PBEsol+U search for the lowest filling of the orbitals, 2 runs (8 atoms, 12 k-points, spin-polarised, light settings): 6 to 21 s each on 4 vCPUs (AMD EPYC).", "PBEsol+U relaxation, 2 runs (8 atoms, spin-polarised): 17 s (180 k-points, 2 steps) and 28 s (80 k-points, 10 steps) on 16 vCPUs (AMD EPYC).", "PBEsol+U single point with band energies, 3 runs (8 atoms, 180 k-points, spin-polarised): from 13 s (bands at 32 k-points) to 24 s (bands at 340 k-points) on 16 vCPUs (AMD EPYC), summing to 54 s.", "PBEsol+U DFPT permittivity and Born charges with their ground state (8 atoms, 5×5×5 k-mesh, 6×6×6 k-mesh for the field's response in a reduced basis, 384-point k-mesh for the sum of the electric susceptibility, spin-polarised): 2.7 min on 16 vCPUs (AMD EPYC).", "phonopy, phonon spectrum and thermal properties from given force constants (8 atoms): 3 s on 4 vCPUs (AMD EPYC).", "phonopy, phonon density of states from given force constants (8 atoms): 2 s on 4 vCPUs (AMD EPYC).", "phonopy, phonon dispersion from given force constants (8 atoms): 2 s on 4 vCPUs (AMD EPYC).", "Together these used 49 vCPU-hours."]}}